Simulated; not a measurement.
{"material": "YPb₃ on SiGe(001)", "family": "metallic compounds on silicon and germanium", "design": {"semiconductor": "SiGe", "face": "(001)", "contact": "YPb3"}, "name": "YPb₃ on SiGe(001)", "semiconductor": "SiGe", "semiconductor_face": "(001)", "contact": "YPb3", "contact_structure": "relaxed from COD 1522335", "contact_space_group": "Pm-3m", "spin": "none, so any magnetic order is left out", "terminating_element": null, "segregated_element": null, "method": "Periodic cells of alternating semiconductor and contact, each with two interfaces and its own orientation of the contact, which takes the strain. The learned potential PET-MAD chose each cell's endings and arrangement. Our DFT code then relaxed all but the semiconductor's middle in r²SCAN (PAW, 480 eV). A barrier joins r²SCAN's Fermi level to the bulk's HSE06 band edges through the electrostatic potential in that middle, with spin–orbit coupling in the valence edge. It and the interface energy are means of the cell's two interfaces. The interface energy is against the bulk semiconductor and the strained contact, whose strain energy is the learned potential's, at the chemical potentials given, which are in the middle of any range that is left free, and against the pure element for any added atoms. That with no reservoir has each cell at the potentials that favour it least, of those that the two crystals allow. A relaxation has settled once its forces are under 0.12 eV/Å and the next step promises under 0.03 eV, or once they are under 0.35 eV/Å and two steps have gained under 0.03 eV.", "check_against_measurements": {"summary": "This method failed its comparison with measurements on such contacts. Against published barriers of 12 compound contacts on Si and Ge, half of them sputtered nitrides and most with one reading, it was 0.30 eV off (root mean square). The difference between two contacts was 0.36 eV off, which is worse than the 0.26 eV of predicting none, and had the right sign in only 7 of 18 pairs that differ by 0.2 eV or more. Three of the nitrides, including the worst miss, had an amorphous layer at the interface, which the calculation lacks, but it fails without them too. SiGe and interface energies are unchecked. So these values are this method's, and aren't known to be a real contact's.", "properties": {}}, "notes": ["with one cell, the barrier is that of the arrangement found, and another search could give a different one", "every interface is clean and at 0 K; the search lets the outer 3 to 4 Å of each crystal mix, which for a reactive metal can take up most or all of the contact, as that may be only 11 Å thick", "the search is short and can miss the lowest arrangement, and the barriers have no image lowering or band bending", "the k-mesh is shifted to leave out the zone's centre, so states at a band's very edge aren't sampled; a negative barrier means that the Fermi level lies in the band, and its size is rough", "VASP supplied the band edges' small steps from the k-mesh to the true extrema, and the spin–orbit shift", "SiGe is an ordered crystal, which stands for the alloy with equal parts"], "electron_barrier_eV": 0.33, "hole_barrier_eV": 0.71, "hse06_band_gap_eV": 1.03, "interface_energy_J_per_m2": 0.1, "interface_energy_with_no_reservoir_J_per_m2": 0.55, "values_are": "means over the cells", "cells_without_a_result": 0, "barrier_standard_error_eV": 0.14, "barrier_standard_error_is": "from the 0.14 eV by which such a contact's cells usually scatter", "chemical_potentials_against_the_elements_eV": {"Si": 0.01, "Ge": 0.01, "Y": -0.76, "Pb": -0.25}, "cells": [{"contact_face": "(110)", "contact_strains_percent": [-1.2, -6.9], "area_angstrom2": 92.2, "formula": "Ge61Pb25Si54Y15", "electron_barrier_eV": 0.33, "hole_barrier_eV": 0.71, "interface_energy_J_per_m2": 0.1, "rough_electron_barriers_at_the_semiconductors_upper_and_lower_faces_from_the_field_in_its_middle_eV": [0.38, 0.28], "k_mesh": [4, 2, 1], "largest_force_eV_per_angstrom": 0.085, "relaxation_settled": true, "thickest_mixed_layer_angstrom": 1.2, "contact_atoms": 40, "contact_atoms_over_3.6_angstrom_from_the_semiconductors": 25, "structure_from_the_learned_potential": {"lattice_angstrom": [[7.841, 0.0, 0.0], [0.0, 11.762, 0.0], [-0.424, 0.176, 39.47]], "species": ["Pb", "Pb", "Pb", "Pb", "Pb", "Pb", "Pb", "Y", "Y", "Y", "Y", "Y", "Ge", "Ge", "Ge", "Ge", "Ge", "Ge", "Si", "Si", "Si", "Si", "Si", "Si", "Ge", "Ge", "Ge", "Ge", "Ge", "Ge", "Si", "Si", "Si", "Si", "Si", "Si", "Ge", "Ge", "Ge", "Ge", "Ge", "Ge", "Si", "Si", "Si", "Si", "Si", "Si", "Ge", "Ge", "Ge", "Ge", "Ge", "Ge", "Si", "Si", "Si", "Si", "Si", "Si", "Ge", "Ge", "Ge", "Ge", "Ge", "Ge", "Si", "Si", "Si", "Si", "Si", "Si", "Ge", "Ge", "Ge", "Ge", "Ge", "Ge", "Si", "Si", "Si", "Si", "Si", "Si", "Ge", "Ge", "Ge", "Ge", "Ge", "Ge", "Si", "Si", "Si", "Si", "Si", "Si", "Ge", "Ge", "Ge", "Ge", "Ge", "Ge", "Si", "Si", "Si", "Si", "Si", "Si", "Ge", "Ge", "Ge", "Ge", "Ge", "Ge", "Si", "Si", "Si", "Si", "Si", "Si", "Ge", "Ge", "Ge", "Ge", "Ge", "Ge", "Y", "Y", "Y", "Y", "Ge", "Pb", "Pb", "Pb", "Pb", "Pb", "Pb", "Y", "Pb", "Y", "Pb", "Y", "Pb", "Pb", "Pb", "Pb", "Pb", "Pb", "Pb", "Y", "Pb", "Y", "Pb", "Y", "Pb"], "cartesian_positions_angstrom": [[3.938, 5.672, -16.57], [6.068, 2.096, -17.02], [3.569, 0.122, -16.992], [0.254, 11.394, -16.518], [6.493, 8.723, -17.006], [1.416, 3.722, -16.678], [1.857, 8.137, -15.941], [6.955, 5.92, -15.5], [3.978, 9.688, -14.146], [3.908, 2.396, -14.49], [7.821, 2.212, -14.209], [7.822, 9.665, -13.838], [5.84, 0.125, -13.424], [2.025, 0.121, -13.437], [5.877, 7.448, -13.223], [1.927, 4.473, -13.273], [5.9, 4.331, -13.24], [1.884, 7.138, -13.185], [3.931, 0.085, -11.893], [7.854, 0.086, -11.884], [3.9, 7.699, -11.848], [-0.006, 4.022, -11.782], [3.921, 4.043, -11.85], [7.791, 7.687, -11.725], [3.918, 9.798, -10.543], [3.935, 2.027, -10.469], [7.855, 9.808, -10.484], [7.856, 2.008, -10.427], [3.919, 5.873, -10.31], [7.824, 5.844, -10.242], [1.983, 9.809, -9.096], [5.87, 9.799, -9.108], [5.879, 1.975, -9.049], [1.985, 1.974, -9.048], [1.968, 5.88, -8.94], [5.856, 5.871, -8.925], [1.973, 11.758, -7.671], [5.877, 11.754, -7.679], [1.962, 7.881, -7.629], [5.88, 7.88, -7.63], [1.965, 3.898, -7.603], [5.874, 3.89, -7.594], [3.925, -0.002, -6.26], [3.918, 3.911, -6.22], [3.921, 7.857, -6.238], [0.002, -0.003, -6.27], [0.0, 3.915, -6.227], [-0.001, 7.855, -6.241], [3.921, 1.96, -4.852], [3.921, 5.881, -4.852], [3.921, 9.802, -4.852], [0.0, 1.96, -4.852], [0.0, 5.881, -4.852], [0.0, 9.802, -4.852], [5.881, 9.802, -3.465], [5.881, 1.96, -3.465], [5.881, 5.881, -3.465], [1.96, 9.802, -3.465], [1.96, 1.96, -3.465], [1.96, 5.881, -3.465], [5.881, 0.0, -2.079], [5.881, 3.921, -2.079], [5.881, 7.841, -2.079], [1.96, 0.0, -2.079], [1.96, 3.921, -2.079], [1.96, 7.841, -2.079], [0.0, 7.841, -0.693], [0.0, 0.0, -0.693], [0.0, 3.921, -0.693], [3.921, 7.841, -0.693], [3.921, 0.0, -0.693], [3.921, 3.921, -0.693], [0.0, 9.802, 0.693], [0.0, 1.96, 0.693], [0.0, 5.881, 0.693], [3.921, 9.802, 0.693], [3.921, 1.96, 0.693], [3.921, 5.881, 0.693], [1.96, 5.881, 2.079], [1.96, 9.802, 2.079], [1.96, 1.96, 2.079], [5.881, 5.881, 2.079], [5.881, 9.802, 2.079], [5.881, 1.96, 2.079], [1.96, 7.841, 3.465], [1.96, 0.0, 3.465], [1.96, 3.921, 3.465], [5.881, 7.841, 3.465], [5.881, 0.0, 3.465], [5.881, 3.921, 3.465], [3.921, 3.921, 4.852], [3.921, 7.841, 4.852], [3.921, 0.0, 4.852], [7.841, 3.921, 4.852], [7.841, 7.841, 4.852], [7.841, 0.0, 4.852], [3.881, 5.888, 6.248], [3.89, 9.79, 6.239], [3.898, 1.965, 6.234], [7.863, 5.885, 6.259], [7.883, 9.787, 6.238], [7.862, 1.963, 6.239], [5.888, 9.765, 7.545], [5.876, 1.961, 7.573], [5.862, 5.897, 7.581], [1.963, 2.0, 7.677], [1.966, 9.767, 7.709], [1.957, 5.872, 7.728], [5.92, 11.715, 8.874], [5.862, 3.934, 8.91], [5.863, 7.852, 8.966], [2.015, 0.016, 9.036], [1.954, 3.918, 9.169], [1.962, 7.821, 9.186], [4.064, 11.625, 10.36], [7.809, 11.706, 10.346], [7.693, 4.012, 10.424], [4.03, 3.914, 10.468], [7.713, 7.877, 10.495], [4.041, 7.843, 10.54], [7.203, 1.971, 11.59], [4.451, 1.846, 11.722], [7.139, 5.903, 11.871], [7.677, 9.85, 11.892], [4.196, 9.788, 12.006], [4.483, 5.868, 11.943], [2.097, -0.007, 12.575], [1.914, 7.93, 12.817], [6.14, 11.691, 13.601], [3.216, 3.668, 13.649], [0.612, 2.179, 13.749], [0.338, 5.2, 14.454], [6.258, 8.292, 14.861], [1.162, 10.131, 15.244], [3.556, 6.578, 15.233], [5.959, 2.951, 15.162], [3.573, 0.51, 15.413], [0.726, 1.461, 16.623], [3.173, 3.649, 16.903], [3.614, 9.176, 17.321], [6.19, 11.029, 16.796], [5.95, 5.523, 17.196], [0.848, 7.358, 16.998], [0.868, 10.133, 18.877], [3.256, 0.487, 18.613], [3.421, 6.336, 19.051], [6.16, 8.207, 19.15], [5.938, 2.446, 18.475], [0.696, 4.366, 18.691], [5.899, 11.345, 20.116], [0.683, 1.475, 20.437], [0.861, 6.782, 20.852], [3.254, 9.288, 20.897], [3.312, 3.299, 20.403], [5.983, 5.114, 20.819]]}, "structure_relaxed_in_r2scan": {"lattice_angstrom": [[7.841, 0.0, 0.0], [0.0, 11.762, 0.0], [-0.431, 0.112, 39.455]], "species": ["Pb", "Pb", "Pb", "Pb", "Pb", "Pb", "Pb", "Y", "Y", "Y", "Y", "Y", "Ge", "Ge", "Ge", "Ge", "Ge", "Ge", "Si", "Si", "Si", "Si", "Si", "Si", "Ge", "Ge", "Ge", "Ge", "Ge", "Ge", "Si", "Si", "Si", "Si", "Si", "Si", "Ge", "Ge", "Ge", "Ge", "Ge", "Ge", "Si", "Si", "Si", "Si", "Si", "Si", "Ge", "Ge", "Ge", "Ge", "Ge", "Ge", "Si", "Si", "Si", "Si", "Si", "Si", "Ge", "Ge", "Ge", "Ge", "Ge", "Ge", "Si", "Si", "Si", "Si", "Si", "Si", "Ge", "Ge", "Ge", "Ge", "Ge", "Ge", "Si", "Si", "Si", "Si", "Si", "Si", "Ge", "Ge", "Ge", "Ge", "Ge", "Ge", "Si", "Si", "Si", "Si", "Si", "Si", "Ge", "Ge", "Ge", "Ge", "Ge", "Ge", "Si", "Si", "Si", "Si", "Si", "Si", "Ge", "Ge", "Ge", "Ge", "Ge", "Ge", "Si", "Si", "Si", "Si", "Si", "Si", "Ge", "Ge", "Ge", "Ge", "Ge", "Ge", "Y", "Y", "Y", "Y", "Ge", "Pb", "Pb", "Pb", "Pb", "Pb", "Pb", "Y", "Pb", "Y", "Pb", "Y", "Pb", "Pb", "Pb", "Pb", "Pb", "Pb", "Pb", "Y", "Pb", "Y", "Pb", "Y", "Pb"], "cartesian_positions_angstrom": [[3.925, 5.624, -16.536], [6.024, 2.162, -17.032], [3.611, 0.077, -16.983], [0.168, 11.417, -16.507], [6.442, 8.732, -16.971], [1.419, 3.748, -16.72], [1.861, 8.11, -15.917], [6.967, 5.872, -15.512], [4.018, 9.734, -14.212], [3.899, 2.429, -14.54], [7.826, 2.202, -14.281], [7.835, 9.694, -13.859], [5.849, 0.14, -13.403], [2.036, 0.131, -13.4], [5.882, 7.449, -13.256], [1.924, 4.453, -13.252], [5.917, 4.296, -13.236], [1.878, 7.073, -13.214], [3.934, 0.075, -11.857], [7.863, 0.094, -11.863], [3.902, 7.704, -11.871], [-0.008, 4.003, -11.764], [3.935, 4.046, -11.83], [7.786, 7.69, -11.745], [3.917, 9.788, -10.535], [3.943, 2.033, -10.458], [7.861, 9.802, -10.489], [7.858, 2.006, -10.401], [3.922, 5.888, -10.316], [7.824, 5.846, -10.254], [1.982, 9.803, -9.088], [5.874, 9.79, -9.11], [5.881, 1.976, -9.035], [1.993, 1.974, -9.04], [1.968, 5.881, -8.943], [5.861, 5.88, -8.923], [1.978, 11.757, -7.669], [5.878, 11.748, -7.679], [1.962, 7.877, -7.629], [5.883, 7.881, -7.625], [1.964, 3.902, -7.604], [5.876, 3.898, -7.594], [3.928, -0.005, -6.257], [3.918, 3.912, -6.221], [3.922, 7.856, -6.239], [0.004, -0.005, -6.271], [0.003, 3.915, -6.226], [0.002, 7.854, -6.238], [3.921, 1.96, -4.852], [3.921, 5.881, -4.852], [3.921, 9.802, -4.852], [0.0, 1.96, -4.852], [0.0, 5.881, -4.852], [0.0, 9.802, -4.852], [5.881, 9.802, -3.465], [5.881, 1.96, -3.465], [5.881, 5.881, -3.465], [1.96, 9.802, -3.465], [1.96, 1.96, -3.465], [1.96, 5.881, -3.465], [5.881, 0.0, -2.079], [5.881, 3.921, -2.079], [5.881, 7.841, -2.079], [1.96, 0.0, -2.079], [1.96, 3.921, -2.079], [1.96, 7.841, -2.079], [0.0, 7.841, -0.693], [0.0, 0.0, -0.693], [0.0, 3.921, -0.693], [3.921, 7.841, -0.693], [3.921, 0.0, -0.693], [3.921, 3.921, -0.693], [0.0, 9.802, 0.693], [0.0, 1.96, 0.693], [0.0, 5.881, 0.693], [3.921, 9.802, 0.693], [3.921, 1.96, 0.693], [3.921, 5.881, 0.693], [1.96, 5.881, 2.079], [1.96, 9.802, 2.079], [1.96, 1.96, 2.079], [5.881, 5.881, 2.079], [5.881, 9.802, 2.079], [5.881, 1.96, 2.079], [1.96, 7.841, 3.465], [1.96, 0.0, 3.465], [1.96, 3.921, 3.465], [5.881, 7.841, 3.465], [5.881, 0.0, 3.465], [5.881, 3.921, 3.465], [3.921, 3.921, 4.852], [3.921, 7.841, 4.852], [3.921, 0.0, 4.852], [7.841, 3.921, 4.852], [7.841, 7.841, 4.852], [7.841, 0.0, 4.852], [3.88, 5.889, 6.252], [3.89, 9.791, 6.239], [3.898, 1.968, 6.232], [7.862, 5.887, 6.263], [7.885, 9.787, 6.241], [7.861, 1.965, 6.239], [5.887, 9.77, 7.546], [5.874, 1.962, 7.57], [5.86, 5.908, 7.584], [1.963, 2.005, 7.672], [1.97, 9.772, 7.715], [1.956, 5.881, 7.734], [5.911, 11.723, 8.879], [5.859, 3.938, 8.904], [5.85, 7.86, 8.981], [2.011, 0.032, 9.022], [1.95, 3.922, 9.167], [1.962, 7.824, 9.197], [4.053, 11.639, 10.359], [7.808, 11.714, 10.323], [7.688, 4.012, 10.42], [4.032, 3.918, 10.456], [7.709, 7.898, 10.486], [4.027, 7.843, 10.555], [7.206, 1.972, 11.604], [4.499, 1.863, 11.725], [7.153, 5.908, 11.874], [7.689, 9.879, 11.879], [4.146, 9.805, 12.017], [4.52, 5.858, 11.948], [2.061, -0.007, 12.544], [1.874, 8.06, 12.895], [6.08, 11.636, 13.572], [3.215, 3.58, 13.698], [0.596, 2.146, 13.765], [0.349, 5.156, 14.462], [6.219, 8.285, 14.927], [1.096, 10.174, 15.253], [3.618, 6.546, 15.097], [5.989, 2.915, 15.188], [3.54, 0.514, 15.366], [0.721, 1.418, 16.678], [3.19, 3.604, 16.919], [3.618, 9.205, 17.242], [6.14, 11.087, 16.786], [5.967, 5.486, 17.214], [0.853, 7.321, 16.995], [0.886, 10.172, 18.788], [3.301, 0.484, 18.595], [3.435, 6.36, 18.941], [6.158, 8.241, 19.169], [5.984, 2.481, 18.524], [0.735, 4.329, 18.751], [5.926, 11.364, 20.096], [0.748, 1.391, 20.49], [0.951, 6.766, 20.822], [3.269, 9.253, 20.812], [3.354, 3.274, 20.347], [5.942, 5.269, 20.803]]}}], "notes_on_the_results": {"notes": ["the search could add or remove atoms at the chemical potentials given, as if from a reservoir, and the interface energy includes what that gained; had the two crystals been their only source, with pure elements left over, the same cells would give 0.55 J/m², or less if those elements reacted in turn"]}, "run_times": ["structure search with the learned potential PET-MAD (155 atoms): 708 s on 16 vCPUs (AMD EPYC).", "r²SCAN relaxation in our DFT code (155 atoms): 362 s on 16 vCPUs (AMD EPYC).", "r²SCAN single point in our DFT code (155 atoms): 940 s on 16 vCPUs (AMD EPYC)."]}